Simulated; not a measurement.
{"formula": "BN", "space_group": "F-43m", "property": "a dopant's or impurity's charge states, levels and formation energy", "of": {"defect": "Ge on B's site"}, "series": ["Guests on B's site in BN (F-43m)", "Ge on B's site in different crystals"], "results": {"r²SCAN": {"method": {"name": "r²SCAN supercell at one k-point, searched from several starting structures in PBEsol, corrected for its size, and set against HSE06's band edges, with the energies of the states that are stable or nearly so from a larger supercell of 280 atoms", "program": "VASP 6.6.1 for the supercells and the alignment of the band edges, and our DFT code for the host's permittivities, gap in HSE06 and competing phases, with our own scripts for the search, the relaxations and the size correction", "known_error": "As it's run here, 16 levels of single donors were 0.12 eV from measured ones on average, or 39% of their mean depth. It gave no value for 4 more, which may be the harder ones. The tests of the method as it's run here weren't blind: the calculation, and our rules for which values count, were refined after results on those cases had been seen, though nothing was fitted to them. With earlier builds and no larger supercell, a blind test missed our pass mark on 20 donors, whose depths were 0.15 eV from measured ones on average (75% of the mean depth). Formation energies were checked only for 8 interstitial 3d metals in Si, and were 0.43 eV (16%) from measured ones on average, and mostly too low.", "formation_energies": "They are VASP's, all lowered by 0.34 eV, which is our DFT code's difference from it on single points at a charge of +1, each with its own elements. That is because VASP's PAW files here are lighter. The codes' difference can change with the guest's valence and bonds, so at another charge most of that shift may not apply."}, "values": {"host_band_gap_in_HSE06_eV": 5.79, "stable_charges": [1, 0], "further_charges_may_be_stable": true, "transition_levels": [{"charges": "+1/0", "above_valence_band_eV": null, "below_conduction_band_eV": null}], "formation_energy_with_fermi_level_at_valence_band_top_eV": {"+1": 1.72, "0": null, "-1": 13.91}, "formation_energy_with_fermi_level_in_mid_gap_eV": 4.61, "growth_for_these_energies": {"favours_the_defect": "most", "chemical_potentials_from_elements_at_0_K_eV": {"Ge": 0.0, "B": -1.6}, "in_equilibrium_with": ["elemental Ge", "N₂ gas at 1000 K and 1 bar"]}, "unpaired_electrons": {"+1": 0, "0": 1}}, "bader_charges": {"method": "Bader's partition of r²SCAN's density in our DFT code, on VASP's structures and spins, in units of e. They are usually much smaller than formal charges.", "by_the_cell's_charge": {"+1": {"guest": 2.19, "atom_that_it_replaces": 2.26, "nearest_neighbours": [{"element": "N", "count": 4, "mean_charge": -2.08, "in_the_perfect_crystal": -2.26}]}}}, "second_code": {"method": "Our DFT code repeated the stable states in r²SCAN as single points on VASP's structures and spins, with its own PAW files and its own energies of the elements. It then searched each for a lower electronic state, with the spin free and the atoms held. The structures, the band edges, any change in a larger supercell and any hydrogen-like estimate are taken from the first calculation, so those aren't checked. For a localised carrier only the closed shell at its structure was repeated, since its energy is taken from that.", "formation_energy_from_the_elements_in_mid_gap": {"VASP_eV": 6.55, "dft_eV": 6.21, "difference_as_percent": -5.2}, "search_by_charge": {"+1": "It found no state more than 0.05 eV lower."}}}, "HSE06": {"method": {"name": "HSE06 supercell at one k-point, with the atoms relaxed from where r²SCAN left them after a search in PBEsol, and corrected for its size, with r²SCAN's changes of energy in a larger supercell of 280 atoms", "program": "Our DFT code, after the semilocal runs in VASP 6.6.1, with our own scripts for the search, the relaxations and the size correction", "known_error": "As it's run here, 19 levels of single donors were 0.10 eV from measured ones on average, or 32% of their mean depth. It gave no value for 1 more, which may be the harder ones. The tests of the method as it's run here weren't blind: the calculation, and our rules for which values count, were refined after results on those cases had been seen, though nothing was fitted to them. With an earlier build of VASP, no larger supercell and the atoms held, a blind test missed our pass mark on 20 donors, whose depths were 0.13 eV from measured ones on average (59% of the mean depth)."}, "values": {"host_band_gap_eV": 5.79, "stable_charges": [1, 0], "further_charges_may_be_stable": true, "transition_levels": [{"charges": "+1/0", "rests_on": "a hydrogen-like model with r²SCAN's band mass", "above_valence_band_eV": 5.68, "below_conduction_band_eV": 0.11, "kind": "shallow donor"}]}}, "DD-RSH-CAM": {"method": {"name": "DD-RSH-CAM supercell at one k-point, with the atoms relaxed from where r²SCAN left them after a search in PBEsol, and corrected for its size, with r²SCAN's changes of energy in a larger supercell of 280 atoms", "program": "Our DFT code, after the semilocal runs in VASP 6.6.1, with our own scripts for the search, the relaxations and the size correction", "known_error": "As it's run here, 20 levels of single donors were 0.15 eV from measured ones on average, or 50% of their mean depth, and mostly too deep. The tests of the method as it's run here weren't blind: the calculation, and our rules for which values count, were refined after results on those cases had been seen, though nothing was fitted to them. With an earlier build of VASP, no larger supercell and the atoms held, a blind test missed our pass mark on 17 donors, whose depths were 0.19 eV from measured ones on average (79% of the mean depth)."}, "values": {"host_band_gap_eV": 6.54, "stable_charges": [1, 0], "further_charges_may_be_stable": true, "transition_levels": [{"charges": "+1/0", "above_valence_band_eV": 6.41, "below_conduction_band_eV": 0.13}]}}}, "agreement": "The functionals r²SCAN, HSE06 and DD-RSH-CAM agree that this defect can turn positive (a donor level), and that it is stable at a charge of +1 and 0. A level counts here however deep it is, and needn't dope the crystal. Further charges may be stable in each. The one level that can be compared is (+1/0): HSE06 and DD-RSH-CAM put it 98% and 98% of the way up their gaps, and differ by under 1% of the gap. In HSE06 it is taken as shallow, with a hydrogen-like model's depth. Levels that aren't settled in r²SCAN are left out of this comparison, and may differ more. These results aren't independent: the hybrids start from r²SCAN's structures and spins, or from each other's, and try no other charge, and r²SCAN takes HSE06's band edges.", "formation_energy_from_the_elements_in_mid_gap": {"about": "The guest comes from its element at 0 K, and any atom that it replaces returns to its own, so no compound limits their chemical potentials. The Fermi level is in the middle of HSE06's gap, and each method has its own lowest charge there. The elements have r²SCAN's structures and magnetic orders in each method, but for weak moments and moves worth under 0.05 eV, and any change that r²SCAN found in a larger supercell is added in each. Unless it's noted otherwise, the r²SCAN and rev-vdW-DF2 values are VASP's, shifted by our DFT code's difference from it on single points in r²SCAN. The HSE06 value comes from the same code and supercells as its levels, with no dispersion forces. The rev-vdW-DF2 value comes from single points in VASP on r²SCAN's structures and spins, at each charge within 0.5 eV of the lowest in r²SCAN. HSE06's and rev-vdW-DF2's formation energies haven't been checked against measurements. The shift of VASP's values is 0.34 eV downwards.", "r²SCAN": {"program": "VASP, shifted towards our DFT code", "charge": 1, "energy_eV": 6.21}, "HSE06": {"program": "our DFT code", "charge": 1, "energy_eV": 6.17, "by_charge_with_fermi_level_at_valence_band_top_eV": {"+1": 3.27}}, "rev-vdW-DF2": {"program": "VASP, shifted towards our DFT code", "charge": 1, "energy_eV": 6.51}, "agreement": {"on_the_sign": "they agree", "spread_eV": 0.34, "spread_as_percent_of_the_mean_size": 5}}, "explaining_quantities": {"about": "These are for the first supercell, and the charges that came out stable, except those whose energy is only an estimate. Each functional relaxes from the last one's structure, and stops once it's predicted to gain under 8 meV more (16 in r²SCAN, after its first step), so distances may be a few hundredths of an Å off its own minimum, or still the last one's. One k-point can split bonds that should be equal, by as much as 6% for a soft centre in a narrow gap, and so a splitting of that size doesn't show a real distortion. A guest's move off its site may be false too. Orbitals are Kohn–Sham ones at the supercell's one k-point, which misses the band edges, and count from that functional's own valence-band top with no correction for the cell's charge, so they aren't transition levels. The nearest atoms needn't all be bonded.", "host_band_edges_on_r²SCAN's_structure_with_the_mean_potentials_aligned": {"r²SCAN": {"valence_band_top_eV": 0.0, "conduction_band_bottom_eV": 4.98}, "HSE06": {"valence_band_top_eV": -0.7, "conduction_band_bottom_eV": 5.09}}, "host_static_permittivity_in_r²SCAN_principal_values": [6.9, 6.9, 6.9], "r²SCAN": {"moments_and_shares": "within VASP's atomic spheres", "nearest_atoms_of_the_replaced_atom_Å": {"N": [1.56, 1.56, 1.56, 1.56]}, "by_charge": {"+1": {"nearest_atoms_Å": {"N": [1.76, 1.76, 1.77, 1.77]}, "guest_off_its_site_Å": 0.0, "largest_move_of_a_host_atom_Å": 0.2, "the_cell's_moment_μB": 0, "highest_filled_orbital": {"eV": -0.23, "percent_on_the_guest": 0}, "lowest_empty_orbital": {"eV": 5.5, "percent_on_the_guest": 8}}, "0": {"is_settled": false, "nearest_atoms_Å": {"N": [1.78, 1.78, 1.78, 1.85]}, "guest_off_its_site_Å": 0.17, "largest_move_of_a_host_atom_Å": 0.27, "percent_of_the_trapped_carrier_on_the_guest": 34}}}, "HSE06": {"moments_and_shares": "Hirshfeld's and Voronoi's, in our DFT code", "nearest_atoms_of_the_replaced_atom_Å": {"N": [1.56, 1.56, 1.56, 1.56]}, "by_charge": {"+1": {"nearest_atoms_Å": {"N": [1.75, 1.75, 1.75, 1.75]}, "guest_off_its_site_Å": 0.0, "largest_move_of_a_host_atom_Å": 0.19, "the_cell's_moment_μB": 0, "highest_filled_orbital": {"eV": -0.25, "percent_on_the_guest": 0}, "lowest_empty_orbital": {"eV": 6.34, "percent_on_the_guest": 3}}}}, "DD-RSH-CAM": {"moments_and_shares": "Hirshfeld's and Voronoi's, in our DFT code", "nearest_atoms_of_the_replaced_atom_Å": {"N": [1.56, 1.56, 1.56, 1.56]}, "by_charge": {"+1": {"nearest_atoms_Å": {"N": [1.75, 1.75, 1.75, 1.75]}, "guest_off_its_site_Å": 0.0, "largest_move_of_a_host_atom_Å": 0.19, "the_cell's_moment_μB": 0, "highest_filled_orbital": {"eV": -0.27, "percent_on_the_guest": 0}, "lowest_empty_orbital": {"eV": 7.12, "percent_on_the_guest": 3}}, "0": {"nearest_atoms_Å": {"N": [1.76, 1.76, 1.76, 1.82]}, "guest_off_its_site_Å": 0.13, "largest_move_of_a_host_atom_Å": 0.24, "the_cell's_moment_μB": 1, "moment_on_the_guest_μB": 0.16, "highest_filled_orbital": {"eV": 5.7, "percent_on_the_guest": 15}, "lowest_empty_orbital": {"eV": 7.18, "percent_on_the_guest": 4}}}}}, "structure": {"host": {"relaxed_in": "r²SCAN", "relaxed_by": "our DFT code", "cell": {"a": 3.61}, "sites": [["B", "4a", 0, 0, 0], ["N", "4c", 0.25, 0.25, 0.25]], "starting_structure": "a measured one from the Crystallography Open Database"}, "defect_in_r²SCAN": {"supercell_vectors_Å": [[-7.219, 0.0, 7.219], [0.0, 7.219, 7.219], [-7.219, 7.219, 0.0]], "the_16_nearest_atoms_from_the_guest_by_charge_Å": {"+1": [["N", 1.02, 1.02, 1.02], ["N", -1.02, -1.02, 1.02], ["N", 1.02, -1.02, -1.02], ["N", -1.02, 1.02, -1.02], ["B", 0.01, -1.85, -1.85], ["B", -1.85, 0.01, -1.85], ["B", 1.85, -0.01, -1.85], ["B", -0.01, 1.85, -1.85], ["B", 1.85, 1.85, 0.01], ["B", -1.85, 1.85, 0.0], ["B", 1.85, -1.85, 0.0], ["B", -1.85, -1.85, 0.01], ["B", 0.0, 1.85, 1.85], ["B", -1.85, 0.0, 1.85], ["B", 1.85, 0.0, 1.85], ["B", 0.0, -1.85, 1.85]], "0, not settled": [["N", -0.93, -1.2, 0.93], ["N", 1.2, 0.93, 0.93], ["N", -0.93, 0.93, -1.2], ["N", 1.07, -1.07, -1.07], ["B", -1.73, 1.73, -0.11], ["B", 0.11, 1.73, 1.73], ["B", -1.73, -0.11, 1.73], ["B", 0.09, -1.97, 1.75], ["B", 1.97, -0.09, 1.75], ["B", -1.75, -0.09, -1.97], ["B", 0.08, 1.75, -1.97], ["B", -1.75, -1.97, -0.08], ["B", 1.97, 1.75, -0.08], ["B", 1.92, -1.92, -0.1], ["B", 0.1, -1.92, -1.92], ["B", 1.92, -0.1, -1.92]]}}}, "notes": {"on all the methods": ["Charges from +1 to −1 were calculated, in a supercell of 128 atoms whose images lie 10.2 Å apart. There, at one mean-value k-point, away from Γ, VASP relaxed 14 defect structures with PBEsol, and then, with r²SCAN, the best at each charge that the defect held. A relaxation stops, often at its first step in the second functional, once it is predicted to gain under 4 meV more in the first or 8 meV in the second (16 after its first step), and that gain is counted. One that runs out of steps may have up to 50 meV left. The size correction (after Kumagai and Oba) uses a static permittivity of 6.9. Of the structures in PBEsol, 4 began from random distortions, at a charge of +1. Where PBEsol left other forms near the best there, the lowest few were relaxed in r²SCAN too. That stage found no clearly lower state that is counted.", "Only the nearest neighbours are listed, so longer bonds may be left out.", "Every value leaves out spin–orbit coupling, which in r²SCAN hardly changes the host's gap.", "The host was relaxed with its symmetry kept. On a coarser k-mesh that both codes took, VASP's gap with the supercell's PAW files differs from our DFT code's in HSE06 by −0.008 eV (−0.1%), and in DD-RSH-CAM by −0.005 eV (−0.1%).", "DD-RSH-CAM's share of exact exchange comes from the electronic permittivity in r²SCAN, and wasn't made self-consistent. Fitted to the screening in the random-phase approximation on r²SCAN's bands, its inverse range is 1.65 Å⁻¹.", "The search can still miss a lower structure. In 91 settled defects of a random sample, twelve further random starting structures at each charge that they held lowered the least energy at some Fermi level by over 0.1 eV in 11, in r²SCAN's first supercell. The median of those falls was 0.4 eV (17% of the gap), and the largest 1.9 eV. Counting unstable charges too, 27 of 424 states fell by over 0.1 eV. This record's values include no such further random structures.", "To scale any error here, 0.1 eV is 1.7% of this crystal's gap in HSE06. The tests and other runs of ours that the methods' notes cite mostly used earlier builds of the programs."], "on r²SCAN": ["Aligned by the mean electrostatic potential, HSE06's valence-band top lies 0.70 eV below r²SCAN's, and its conduction-band bottom 0.11 eV above r²SCAN's, whose gap is 4.98 eV with the supercell's settings. Unless it is said below, a deep level stays put while those edges move, so its depth changes by that edge's shift.", "With r²SCAN, VASP also relaxed the states that are stable or nearly so in a larger supercell, of 280 atoms whose images lie 13.0 Å apart, and corrected them likewise. That changed their energies by −0.11 eV at +1 and −0.15 eV at 0 with the electron trapped. The results include those changes, while the structures and the relaxation that follows a capture are the first cell's. Any other charge takes the change of the nearest one that was repeated without a trapped carrier. Counting from the valence-band top, the first cell alone gave (+1/0) at 5.54 eV. Not all of that is settled. A still larger cell might move the formation energy by up to as much again, either way.", "It isn't known whether the defect can turn negative.", "At a charge of +1, it has 4 N at 1.76 Å, where B had 4 N at 1.56 Å. At a charge of 0 the defect has the localised electron. 34% of its orbital is on one Ge, with 28% in all on three N nearby. The Ge's 4 bonds to N, of 1.76 Å, lengthen by between 0.02 and 0.08 Å.", "The following capture's numbers are only for information, and aren't settled, since the energy of one of its two charges isn't. At a charge of 0 the defect can capture a hole from the valence-band top, which frees 5.50 eV. The atoms then move, by 1.6 amu^½ Å in mass-weighted distance, and give 1.03 eV to phonons, so the emission peaks at 4.48 eV. Of that relaxation, 0.17 eV is the correction for the cell's size, mostly for the ions' polarisation beyond it. The motion and its forces are only those within the cell. By the forces that set off that motion, the phonons' mean energy is 106 meV, and so the Huang–Rhys factor is 9.7. That makes the band 0.78 eV wide at half its height in the cold, and 0.79 eV at 300 K. The two states' parabolas cross 4.9 eV up, which is the classical barrier to capture without light. Any error in HSE06's gap passes into these energies.", "At a charge of 0 the electron is loosely trapped. In our tests such ones came out up to 1.1 eV deeper than in HSE06, so that charge's energy and levels aren't settled.", "These numbers aren't settled, and are only for information. With the Fermi level at the valence-band top, the formation energy came out at 7.22 eV at a charge of 0. A localised carrier's energy is from an orbital of the distorted cell without it, and moves with its band edge from r²SCAN to HSE06. Counted from the valence-band top, the runs put the level (+1/0) at 5.50 eV.", "N₂ is taken as no richer than at 1000 K and 1 bar, and all else is at 0 K.", "The supercell's shape and volume were held, and the strain around this Ge reaches its images, so the formation energies may be too high or too low.", "HSE06 often makes so wide a gap too narrow, by a few tenths of an eV or, in the widest, by over 2 eV, so levels may lie further from one edge or both than is given, and one just inside the true gap may be missed. The edges' error also passes into the formation energies of charged states, and of those with a shallow or localised carrier.", "The chemical potentials rest on energies at 0 K in r²SCAN, by our DFT code, of the elements, the host and any competing phases, each relaxed within its symmetry and searched for lower magnetic states in small cells. Those phases were picked from lists of known and predicted crystals by earlier calculations and learned potentials' estimates, so one may have been missed. Unmeasured cells that seem to be only the host with a little of the guest weren't counted."], "on HSE06": ["Our DFT code then relaxed the perfect cell and three of the defect's structures in HSE06, on the same lattice. The perfect cell's atoms hardly moved. The valence-band top is the perfect cell's highest level, moved by HSE06's step from its k-point to the true top, and the gap of 5.8 eV is HSE06's by our DFT code.", "At each structure's end our DFT code searched for a lower electronic state, with the net spin free. The atoms were held in that search, so it can miss a state that is lower only once they have moved. For the states that count it found none more than 0.03 eV lower.", "With r²SCAN, VASP also relaxed the states that are stable or nearly so in a larger supercell, of 280 atoms whose images lie 13.0 Å apart, and corrected them likewise. That changed their energies by −0.11 eV at +1 and −0.15 eV at 0. HSE06 wasn't run in that cell, and its energies at those charges are given the same changes. Any other charge takes the change of the nearest one that was repeated without a trapped carrier. Where its own electron is spread and not trapped, that state takes the change of the one without it.", "As the Fermi level rises through the gap, the defect's charge goes from +1 to 0. (+1/0) is shallow: no deeper state of its electron was found, and a hydrogen-like model with a calculated band mass of 0.38 free-electron masses binds it by roughly 0.11 eV. No negative state was found to be stable in the gap (but no starting structure put a second electron into the first one's distortion).", "Counting from the valence-band top, the study from r²SCAN's energies, in the same gap, has (+1/0) at 5.50 eV. That study's energy at a charge of 0 isn't plain r²SCAN's, whose self-interaction tends to spread a carrier. The trapped electron's energy is taken from its orbital, as calculated in the same structure without that carrier. Not all of that study's levels are settled.", "At a charge of +1, it has 4 N at 1.75 Å, where B had 4 N at 1.56 Å.", "The defect's own relaxation in HSE06 gained 0.01 eV at +1, 0.04 eV at 0 and 0.02 eV at −1.", "A shallow level's depth isn't the hybrid's own, since the model takes the mass and permittivity that the study in r²SCAN used. HSE06 often makes so wide a gap too narrow, by a few tenths of an eV or, in the widest, by over 2 eV, so levels may lie further from one edge or both than is given, and one just inside the true gap may be missed."], "on DD-RSH-CAM": ["Our DFT code then relaxed the perfect cell and three of the defect's structures in DD-RSH-CAM, on the same lattice. The perfect cell's atoms hardly moved. The valence-band top is the perfect cell's highest level, moved by DD-RSH-CAM's step from its k-point to the true top, and the gap of 6.5 eV is DD-RSH-CAM's by our DFT code. DD-RSH-CAM's share of exact exchange falls from 100% at short range to 22% at long range, which is the inverse of the crystal's electronic permittivity, and is half way between at 0.3 Å.", "At each structure's end our DFT code searched for a lower electronic state, with the net spin free. The atoms were held in that search, so it can miss a state that is lower only once they have moved. For the states that count it found none more than 0.03 eV lower.", "With r²SCAN, VASP also relaxed the states that are stable or nearly so in a larger supercell, of 280 atoms whose images lie 13.0 Å apart, and corrected them likewise. That changed their energies by −0.11 eV at +1 and −0.15 eV at 0. DD-RSH-CAM wasn't run in that cell, and its energies at those charges are given the same changes. Any other charge takes the change of the nearest one that was repeated without a trapped carrier. Where its own electron is spread and not trapped, that state takes the change of the one without it.", "As the Fermi level rises through the gap, the defect's charge goes from +1 to 0. (+1/0) lies 6.41 eV above the valence-band top and 0.13 eV below the conduction-band bottom. No negative state was found to be stable in the gap (but no starting structure put a second electron into the first one's distortion).", "Counting from the valence-band top, the study from r²SCAN's energies, in HSE06's gap of 5.8 eV, has (+1/0) at 5.50 eV. That puts (+1/0) 0.29 eV below HSE06's conduction-band bottom. That study's energy at a charge of 0 isn't plain r²SCAN's, whose self-interaction tends to spread a carrier. The trapped electron's energy is taken from its orbital, as calculated in the same structure without that carrier. Not all of that study's levels are settled.", "At a charge of +1, it has 4 N at 1.75 Å, where B had 4 N at 1.56 Å. At a charge of 0, with one unpaired electron, it has 4 N at 1.76 to 1.82 Å, where B had 4 N at 1.56 Å.", "The defect's own relaxation in DD-RSH-CAM gained 0.02 eV at +1, 0.05 eV at 0 and 0.03 eV at −1."]}, "run_times": ["HSE06 single point, with a search for lower states, in our DFT code (128 atoms): 215 s on 8 vCPUs (AMD EPYC).", "HSE06 relaxation, with a search for lower states, in our DFT code, 4 runs (128 atoms): 81 to 770 s each on 8 vCPUs (AMD EPYC, Intel Xeon).", "HSE06 band edges of the host in our DFT code (2 atoms): 5 s on 16 vCPUs (AMD EPYC).", "DD-RSH-CAM single point, with a search for lower states, in our DFT code (128 atoms): 271 s on 8 vCPUs (AMD EPYC).", "DD-RSH-CAM relaxation, with a search for lower states, in our DFT code, 4 runs (128 atoms): 178 to 2,150 s each on 8 vCPUs (AMD EPYC, Intel Xeon).", "DD-RSH-CAM band edges of the host in our DFT code (2 atoms): 8 s on 16 vCPUs (AMD EPYC).", "HSE06 single point of a reference in our DFT code, 2 runs (2 to 12 atoms): 19 to 21 s each on 8 vCPUs (AMD EPYC).", "r²SCAN single point, with a search for lower states, in our DFT code, 3 runs (128 atoms): 38 to 314 s each on 8 vCPUs (AMD EPYC, Intel Xeon).", "r²SCAN single point of a reference in our DFT code, 2 runs (2 to 12 atoms): 3 s each on 8 vCPUs (AMD EPYC)."]}